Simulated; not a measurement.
{"material": "amorphous SiO₂/largely crystalline HfO₂ with an oxide layer of 50% Ca and 50% Ce, at 10.9×10¹⁴ cations/cm²", "family": "thinner and thicker dipole layers between amorphous silica and largely crystalline hafnia", "design": {"dopant": "Ca", "codopant": "Ce", "share": 50, "cations": 12}, "added_cations_1e14_per_cm2": {"Ca": 5.44, "Ce": 5.44}, "method": "Learned potentials made this structure. NEP89 quenched the two films, and PET-MAD relaxed them, and then, with every mass set to 25 u, melted the middle of the stack at 5000 K, held it at 3200 K for 4.5 ps, cooled it to 1400 K in 9 ps and then to 100 K, and relaxed it. r²SCAN at 500 eV (PAW, Γ point, dipole correction) then relaxed it for up to 12 steps, towards 0.12 eV/Å. Atoms tagged 0 stayed where the potentials put them, and those tagged 2 moved as one body. The undoped stacks' and crystalline oxides' values were calculated beforehand in the DFT code, with the same PAW files. A threshold shift is the vacuum step of a blank, which is the same stack with a layer of HfO₂, less this stack's. The blank's layer has as many cations as this one. What HSE06 adds to the blank is taken from a blank with eight. No cell was tested for whether bonds still join the silica to the hafnia.", "check_against_measurements": "At this dose the method failed its check. With La, Al and Y, mean shifts from the blank were 0.37 V off, where predicting no shift gives 0.29, though the three came out in the measured order. From the stack with no layer, which wasn't the check's zero, they were 0.20 V off. The measured values were interpolated or scaled from other doses, and the other elements and quantities are unchecked at this one. No measured shift was compared for Ca. No measured shift was compared for Ce.", "limits": "There is no silicon channel, gate metal or fixed charge, and the layer was put at the interface by hand. The potentials have no explicit long-range electrostatics. PET-MAD's energies favour large dipoles more than r²SCAN's do, so it probably exaggerates differences between layers. The slab's free faces can set its gap. The melt's height is fixed by an assumed volume for each oxide, which the added thickness mostly repeats.", "note": "This is one small glass. Its step scatters from glass to glass by 0.6 to 1.2 V, depending on the layer, so only the mean of many is a prediction. A state's shares are as the DFT code divides it among the atoms, and another division would give other shares.", "zero_of_the_shifts": "The blank only adds HfO₂ to HfO₂, which should shift nothing, yet its vacuum step lies 0.41 ± 0.05 V from that of the stack with no layer, for an unknown cause. So the zero of these shifts is unsure by about that much, and those from the blank were mostly more negative than the measured ones.", "threshold_shift_of_all_cells_V": {"mean": -0.842, "standard_error": 0.06, "cells": 122, "mean_from_the_stack_with_no_layer": -0.416}, "r2SCAN": {"vacuum_step_hafnia_less_silica_eV": -1.24, "slab_gap_eV": 1.493, "highest_filled_state_shares": {"O": 0.95, "Si": 0.04, "Hf": 0.0, "Ce": 0.0, "Ca": 0.01}, "lowest_empty_state_shares": {"O": 0.04, "Si": 0.0, "Hf": 0.0, "Ce": 0.96, "Ca": 0.0}, "threshold_shift_V": -1.306, "largest_force_left_eV_per_angstrom": 0.795, "dopants": {"Ca": {"effective_coordination_number": 4.96, "oxygen_bond_angstrom": 2.384, "share_of_its_oxygens_on_Si": 0.62, "share_of_its_oxygens_on_Hf": 0.42}, "Ce": {"effective_coordination_number": 5.31, "oxygen_bond_angstrom": 2.25, "share_of_its_oxygens_on_Si": 0.35, "share_of_its_oxygens_on_Hf": 0.5}}, "Si_O_Si_bridges": 38, "oxygens_on_one_Si": 20, "O_O_bonds": 0}, "structure_from_the_learned_potentials": {"cell_angstrom": [10.5, 10.5, 30.0], "elements": "O O Si O O O O Si Si O O Si O O O Si O O Si Si Si O O Si O O O Si O O Si Si O O O O O Si Si O O O Si Si O O Si O O Si O O O O O O O O O Si O Si Si O O O O Si Si O O Si Hf O O O Hf Hf O O O Hf O Hf O Hf Hf O O Hf Hf O O O O Hf O O O O Hf Hf O Hf Hf O O O O O O O O O Hf Hf Hf Hf O O O O O Hf O O Hf O O O O Hf O O O Hf Hf O O O Hf O O O O O Ce O Ce O O Ca O Ca O O O O Ca Ce O Ce O O O O Ce Ce O Ca Ca O O Ca", "tags": "100010111010110001101101111100110011101101010001000101011110010100001000112212121111212222222122211212122112112211121222122111111112122211221221111111111111111111111111111111", "positions_angstrom": [[3.911, 5.401, 13.974], [0.514, 7.755, 7.858], [7.578, 5.099, 5.896], [5.448, 2.96, 7.25], [1.507, 1.028, 10.146], [6.96, 9.418, 5.679], [0.554, 10.451, 18.883], [6.043, 0.83, 14.128], [2.791, 0.444, 9.446], [1.35, 4.02, 5.312], [6.429, 10.11, 15.11], [0.034, 3.964, 6.296], [2.604, 5.474, 11.784], [3.884, 7.426, 10.529], [3.249, 5.728, 5.542], [6.077, 6.374, 8.15], [7.47, 6.648, 5.322], [9.635, 6.064, 9.403], [3.71, 4.558, 12.618], [3.808, 7.034, 6.306], [5.852, 4.617, 10.348], [7.439, 4.138, 10.223], [5.039, 7.69, 5.477], [7.203, 9.294, 16.275], [1.503, 3.957, 15.683], [7.614, 9.826, 10.451], [6.124, 1.398, 10.317], [9.175, 5.169, 13.291], [6.71, 7.757, 7.583], [0.316, 5.029, 7.488], [6.369, 0.064, 9.541], [4.594, 8.836, 10.648], [4.504, 6.445, 7.68], [2.979, 3.756, 7.383], [4.438, 0.667, 13.819], [3.492, 10.085, 10.834], [6.938, 0.509, 12.78], [4.164, 3.02, 8.207], [8.998, 4.91, 10.406], [2.953, 3.155, 12.844], [4.05, 3.232, 5.059], [1.758, 6.353, 9.562], [5.555, 2.891, 5.644], [1.946, 0.166, 18.026], [9.461, 0.794, 8.49], [3.743, 1.508, 8.616], [9.966, 0.881, 6.96], [5.206, 4.625, 11.85], [0.534, 10.145, 6.648], [2.902, 4.169, 5.792], [2.411, 9.718, 8.387], [6.068, 6.134, 9.739], [6.595, 4.036, 5.132], [6.581, 2.245, 14.667], [0.008, 2.388, 6.684], [5.586, 8.892, 11.957], [1.571, 1.284, 16.906], [1.822, 8.015, 11.94], [5.339, 9.301, 9.342], [0.559, 6.25, 8.498], [9.084, 4.483, 5.73], [7.147, 9.567, 12.036], [1.488, 8.949, 7.302], [4.69, 3.886, 9.478], [8.576, 0.774, 6.15], [6.12, 1.372, 5.469], [6.996, 5.216, 7.431], [7.029, 0.372, 6.405], [2.427, 6.858, 10.964], [2.605, 8.134, 6.416], [6.599, 0.377, 8.029], [6.583, 7.89, 5.959], [3.1, 9.837, 13.095], [2.862, 9.002, 21.28], [6.507, 5.513, 24.933], [1.588, 0.265, 23.127], [4.643, 4.146, 17.448], [2.699, 9.012, 23.409], [7.91, 5.584, 21.397], [9.365, 3.764, 22.928], [8.692, 5.259, 19.163], [1.713, 7.097, 20.483], [8.733, 5.681, 11.813], [10.088, 3.528, 20.854], [4.065, 2.015, 24.897], [9.977, 10.407, 20.727], [0.113, 0.262, 24.514], [4.118, 0.266, 22.933], [9.314, 2.015, 24.888], [2.702, 2.015, 23.417], [7.949, 5.513, 23.405], [9.312, 5.518, 24.884], [6.509, 9.008, 24.933], [8.244, 2.777, 20.898], [1.256, 2.013, 24.941], [5.364, 0.26, 24.518], [4.116, 3.762, 22.933], [0.234, 8.456, 20.841], [5.444, 2.704, 20.349], [6.835, 3.761, 23.126], [4.867, 7.242, 20.748], [5.362, 7.26, 24.511], [5.467, 9.421, 20.595], [5.363, 3.761, 24.519], [7.951, 2.012, 23.41], [6.468, 4.156, 18.244], [0.212, 5.633, 21.01], [1.586, 3.763, 23.127], [8.808, 9.598, 16.295], [6.37, 7.275, 19.398], [9.363, 7.262, 22.922], [6.835, 0.262, 23.123], [1.641, 0.476, 13.613], [2.144, 9.234, 17.283], [3.823, 3.772, 20.737], [0.11, 3.763, 24.516], [6.93, 4.111, 20.233], [2.699, 5.515, 23.411], [1.255, 5.516, 24.935], [9.367, 0.267, 22.926], [0.172, 3.298, 18.919], [4.113, 7.26, 22.927], [6.508, 2.009, 24.937], [3.873, 0.167, 20.785], [8.726, 7.964, 18.758], [2.997, 1.984, 21.321], [7.196, 9.269, 19.47], [2.842, 5.6, 21.34], [3.496, 7.294, 19.382], [3.246, 0.442, 18.941], [1.855, 6.676, 16.345], [0.11, 7.262, 24.508], [8.235, 8.885, 21.263], [1.582, 7.263, 23.116], [4.065, 9.011, 24.883], [7.949, 9.012, 23.403], [8.413, 3.033, 14.895], [3.259, 4.173, 18.831], [6.833, 7.262, 23.116], [1.257, 9.01, 24.933], [9.189, 6.952, 20.591], [9.314, 9.014, 24.878], [4.064, 5.516, 24.888], [5.328, 5.267, 20.834], [10.467, 5.991, 13.739], [6.461, 9.69, 17.657], [9.793, 10.104, 13.881], [5.083, 5.856, 16.615], [1.846, 6.751, 14.279], [6.912, 7.718, 15.997], [9.476, 1.362, 15.03], [3.828, 7.765, 17.162], [0.224, 1.71, 21.147], [5.906, 6.353, 14.45], [9.572, 3.564, 13.287], [9.051, 3.542, 16.662], [0.783, 6.779, 18.749], [0.475, 8.563, 14.851], [0.823, 2.434, 11.853], [7.562, 6.162, 17.592], [3.437, 8.388, 14.333], [0.423, 4.758, 17.462], [8.223, 8.731, 12.838], [9.787, 0.624, 11.938], [7.89, 5.107, 14.319], [9.546, 6.357, 16.674], [2.531, 2.292, 15.101], [0.124, 8.207, 17.098], [8.514, 0.322, 19.457], [8.342, 1.943, 10.427], [10.234, 9.961, 10.1], [4.229, 2.729, 16.171], [9.918, 3.613, 10.463], [9.673, 1.439, 17.606]]}, "structure_after_r2SCAN": {"cell_angstrom": [10.5, 10.5, 30.0], "elements": "O O Si O O O O Si Si O O Si O O O Si O O Si Si Si O O Si O O O Si O O Si Si O O O O O Si Si O O O Si Si O O Si O O Si O O O O O O O O O Si O Si Si O O O O Si Si O O Si Hf O O O Hf Hf O O O Hf O Hf O Hf Hf O O Hf Hf O O O O Hf O O O O Hf Hf O Hf Hf O O O O O O O O O Hf Hf Hf Hf O O O O O Hf O O Hf O O O O Hf O O O Hf Hf O O O Hf O O O O O Ce O Ce O O Ca O Ca O O O O Ca Ce O Ce O O O O Ce Ce O Ca Ca O O Ca", "tags": "100010111010110001101101111100110011101101010001000101011110010100001000112212121111212222222122211212122112112211121222122111111112122211221221111111111111111111111111111111", "positions_angstrom": [[3.93, 5.706, 13.923], [0.514, 7.755, 7.858], [7.578, 5.099, 5.896], [5.448, 2.96, 7.25], [1.576, 1.032, 10.243], [6.96, 9.418, 5.679], [0.761, 10.611, 18.745], [6.18, 1.154, 14.048], [2.799, 0.441, 9.437], [1.35, 4.02, 5.312], [6.468, 10.566, 15.182], [0.034, 3.964, 6.296], [2.439, 5.79, 11.871], [3.822, 7.487, 10.619], [3.249, 5.728, 5.542], [6.077, 6.374, 8.15], [7.47, 6.648, 5.322], [9.656, 6.083, 9.413], [3.635, 4.863, 12.58], [3.808, 7.034, 6.306], [5.814, 4.679, 10.344], [7.394, 4.187, 10.253], [5.039, 7.69, 5.477], [7.249, 9.592, 16.208], [1.575, 4.364, 15.608], [7.678, 9.842, 10.462], [6.098, 1.339, 10.327], [9.26, 5.492, 13.257], [6.71, 7.757, 7.583], [0.316, 5.029, 7.488], [6.402, 0.018, 9.543], [4.64, 8.823, 10.701], [4.504, 6.445, 7.68], [2.979, 3.756, 7.383], [4.573, 1.08, 13.742], [3.58, 10.134, 10.802], [7.012, 0.607, 12.753], [4.164, 3.02, 8.207], [8.956, 4.961, 10.41], [2.904, 3.444, 12.81], [4.05, 3.232, 5.059], [1.882, 6.188, 9.408], [5.555, 2.891, 5.644], [2.17, 0.423, 17.934], [9.461, 0.794, 8.49], [3.743, 1.508, 8.616], [9.966, 0.881, 6.96], [5.115, 4.814, 11.806], [0.534, 10.145, 6.648], [2.902, 4.169, 5.792], [2.411, 9.718, 8.387], [6.056, 6.186, 9.736], [6.595, 4.036, 5.132], [6.799, 2.577, 14.438], [0.008, 2.388, 6.684], [5.68, 8.917, 11.976], [1.757, 1.602, 16.888], [1.306, 8.165, 11.151], [5.404, 9.224, 9.378], [0.559, 6.25, 8.498], [9.084, 4.483, 5.73], [7.213, 9.639, 12.053], [1.488, 8.949, 7.302], [4.689, 3.89, 9.48], [8.576, 0.774, 6.15], [6.12, 1.372, 5.469], [6.996, 5.216, 7.431], [7.029, 0.372, 6.405], [2.272, 6.979, 10.769], [2.605, 8.134, 6.416], [6.599, 0.377, 8.029], [6.583, 7.89, 5.959], [3.212, 10.416, 12.911], [3.111, 9.154, 21.187], [6.793, 5.668, 24.834], [1.874, 0.42, 23.028], [4.873, 4.377, 17.33], [2.985, 9.167, 23.31], [8.23, 5.753, 21.283], [9.651, 3.918, 22.83], [8.898, 5.554, 18.984], [1.973, 7.294, 20.43], [8.688, 5.803, 11.774], [10.41, 3.682, 20.82], [4.351, 2.17, 24.798], [10.207, 10.568, 20.65], [0.399, 0.417, 24.415], [4.404, 0.421, 22.834], [9.6, 2.17, 24.79], [2.988, 2.17, 23.319], [8.235, 5.667, 23.306], [9.598, 5.673, 24.786], [6.795, 9.163, 24.835], [8.552, 3.009, 20.718], [1.542, 2.168, 24.842], [5.65, 0.414, 24.419], [4.402, 3.917, 22.835], [0.484, 8.655, 20.76], [5.764, 2.922, 20.152], [7.12, 3.916, 23.027], [5.094, 7.39, 20.674], [5.648, 7.415, 24.412], [5.701, 9.574, 20.543], [5.649, 3.916, 24.42], [8.237, 2.167, 23.312], [6.715, 4.448, 18.06], [0.501, 5.793, 20.874], [1.871, 3.918, 23.029], [8.865, 9.821, 16.191], [6.568, 7.464, 19.258], [9.649, 7.417, 22.823], [7.121, 0.416, 23.025], [1.687, 0.898, 13.546], [2.413, 9.54, 17.12], [4.16, 3.938, 20.64], [0.396, 3.918, 24.418], [7.244, 4.351, 20.056], [2.985, 5.67, 23.312], [1.541, 5.67, 24.836], [9.653, 0.422, 22.827], [0.369, 3.522, 18.848], [4.399, 7.415, 22.828], [6.794, 2.164, 24.838], [4.114, 0.32, 20.702], [8.919, 8.228, 18.655], [3.313, 2.161, 21.226], [7.418, 9.486, 19.414], [3.163, 5.802, 21.236], [3.716, 7.475, 19.297], [3.454, 0.652, 18.879], [2.04, 7.004, 16.332], [0.396, 7.417, 24.41], [8.489, 9.049, 21.164], [1.868, 7.418, 23.018], [4.351, 9.166, 24.785], [8.235, 9.167, 23.304], [8.617, 3.327, 14.868], [3.542, 4.379, 18.749], [7.119, 7.417, 23.017], [1.543, 9.165, 24.835], [9.46, 7.136, 20.452], [9.6, 9.168, 24.78], [4.35, 5.67, 24.79], [5.643, 5.448, 20.753], [10.466, 6.467, 13.603], [6.57, 9.894, 17.644], [9.858, 10.306, 13.887], [5.234, 6.095, 16.498], [1.902, 7.002, 14.299], [6.881, 8.048, 15.851], [9.616, 1.636, 15.013], [4.107, 8.037, 17.186], [0.517, 1.849, 21.042], [6.005, 6.601, 14.286], [9.802, 3.925, 13.329], [9.211, 3.843, 16.648], [0.941, 7.062, 18.714], [0.615, 8.87, 14.897], [0.819, 2.579, 11.832], [7.704, 6.49, 17.438], [3.292, 8.73, 13.749], [0.529, 5.087, 17.463], [8.266, 8.846, 12.93], [9.806, 0.716, 11.95], [8.0, 5.39, 14.322], [9.732, 6.686, 16.571], [2.573, 2.658, 15.053], [0.303, 8.552, 17.09], [8.742, 0.518, 19.387], [8.352, 1.948, 10.331], [10.309, 9.842, 10.213], [4.354, 3.014, 16.038], [9.853, 3.648, 10.471], [9.87, 1.754, 17.608]]}, "run_times": ["melt and quench of 2 cells with the learned potential PET-MAD, 64 runs (174 atoms): 2,897 to 6,172 s each on 4 vCPUs (AMD EPYC, Intel Xeon).", "r²SCAN relaxation, 128 runs (174 atoms): 492 to 6,508 s each on 16 vCPUs (AMD EPYC, Intel Xeon).", "HSE06 single point, 3 runs (174 atoms): 1,021 to 1,399 s each on 16 vCPUs (Intel Xeon)."]}